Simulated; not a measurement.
{"title": "On chlorinated monoclinic HfO₂(-111), with 9.2 Cl per nm², one Hf atom takes 3 NMe₂ in exchange for the surface's halide", "sort": "ligand exchange", "process": "A model of a step in thermal atomic layer etching. Materials and reagents are varied systematically, so this pair needn't be a known or workable etch.", "surface": "chlorinated monoclinic HfO₂(-111), with 9.2 Cl per nm². The reacting atom is one of the top Hf atoms, chosen for its bonds to Cl. As prepared it has 4 O and 3 Cl as neighbours, of which no Cl is terminal. But the starting surface here is a rebuilt form that a search found, 0.76 eV below the prepared one in r²SCAN+rVV10, in which the Hf atom has already come out onto the surface, 3.2 Å from its site, and has 5 Cl and 1 O as neighbours. Some O and Cl have also changed sites.", "notation": "Each energy is that of its equation's right side less the left, so it's negative where energy is released. What isn't in square brackets is a gas. NMe₂ is dimethylamide.", "series": [{"series": "On surfaces of HfO₂ that end in a halide, a metal atom takes 3 NMe₂ in exchange for the surface's halide", "what_changes": "the face or the site", "here": "chlorinated monoclinic HfO₂(-111), with 9.2 Cl per nm²"}, {"series": "On chlorinated monoclinic HfO₂(-111), with 9.2 Cl per nm², one Hf atom takes 3 of an anionic ligand in exchange for the surface's halide", "what_changes": "the ligand", "here": "NMe₂"}, {"series": "On chlorinated monoclinic HfO₂(-111), with 9.2 Cl per nm², one Hf atom takes one NMe₂ after another", "what_changes": "their number", "here": 3}], "method": {"slab": "The slab was cut from the bulk crystal, with 3 trilayers, of which the lowest is held. Some of the top layer's O were each exchanged for two Cl, at places that were sought with the learned potential PET-MAD and ranked in r²SCAN+rVV10. Its back has the same ending, which is held too. For this record DFT relaxed all but the 42 held atoms of the slab's 120 (Hf₃₆O₆₀Cl₂₄), in a periodic cell of 11.87 by 12.09 Å at 114° (1.31 nm²) that is 30 Å high.", "dft": "Plane-wave PAW DFT in our DFT code, with a cutoff of 570 eV (around which the plane waves fade out), the Γ point alone, Gaussian smearing of 0.02 eV and a dipole correction. Each gas is one molecule in a box, at the same cutoff. Structures were converged on r²SCAN+rVV10's own forces, to 0.03 eV/Å unless a doubt says otherwise, by our optimiser, in which a learned potential only chooses the next point. Each energy is then a single point with a search for lower electronic states, magnetic ones included. The values in HSE06-D3(BJ), rev-vdW-DF2, RPBE and ωB97M-V are such single points on r²SCAN+rVV10's structures, and not those methods' own minima or saddles. RPBE has no dispersion term, so can put a state that dispersion binds, as it does a large adsorbed molecule, far too high.", "search": "Each changed surface was searched with the potential PET-MAD-S 1.6, learned from r²SCAN without spin, with D3(BJ) added, in 288 to 528 relaxations from random starts, short hot dynamics, ligands placed anew and hops of anions. Only forms in which every ligand is whole and bonded to the reacting atom, and no other metal atom has moved by over 1.6 Å, were counted. Those counts include a deeper search, from new starts and with more moves of anions, for the starting surface, the surface with 2 NMe₂ on its Hf atom and 2 Cl fewer, the surface with 3 NMe₂ on its Hf atom and 3 Cl fewer and the surface without its Hf atom and 4 Cl. The prepared surface stays the start unless DFT puts another form over 0.1 eV lower. The vacancy was also searched without the limit on moves, which gained 0.1 eV at most. More starts were then made from these states' forms and their relatives' (with other ligands, or more or fewer, on this slab or a like one), and most were first relaxed and ranked with a second learned potential. Such a start led DFT to the given form of [the starting surface], [the surface with 2 NMe₂ on its Hf atom and 2 Cl fewer] and [the surface with 3 NMe₂ on its Hf atom and 3 Cl fewer]. This record's counts and times leave out that ranking, and the starts that weren't kept. Molecules' shapes and spins were searched with the learned potential OrbMol-v2. DFT relaxed the lowest one or few of each, and its own lowest is given. A lower form may exist."}, "known_errors": ["This sort missed our check against the temperatures at which chlorosilanes and TiCl₄ begin to etch fluoride powders, which tests only an order. Over 17 cases, the energy of an atom's whole removal from one flat face in r²SCAN+rVV10 put 28 of 38 like pairs (74%) in the measured order, where the mark was 75% and chance gives 50%. Those cases rest on seven slabs, and no other ligand or sort of surface was tested.", "A search with twice the effort and another seed led DFT to a form of one of the changed surfaces over 0.1 eV lower in 11 of 46 repeated cases (by up to 1.33 eV). Those repeats were made without any deeper search. On halides, slabs with 1.5 to 2.1 times the atoms changed 12 cases' energies by 0.076 eV on average (2.1% of their mean size), and by at most 0.22. VASP, on the same structures and where it found the same total moments, changed 26 cases' energies by 0.035 eV on average (1.3% of their mean size), and by at most 0.18. A finer k-mesh changed 24 cases' energies by 0.007 eV on average (0.2% of their mean size), and by at most 0.08.", "With two or more ligands on the atom, one search alone can miss a far lower form. ", "Molecules and crystals passed our check of the changes between like cases, against measured or tabulated enthalpies, which include the vibrations that these energies lack. r²SCAN+rVV10's mean errors, with their shares of the enthalpies' mean size, were 0.17 eV (5%) for 19 sublimations of halides, 0.10 eV (9%) for 13 gaseous dimers and adducts, 0.31 eV (33%) for 9 gas reactions that each exchange two to four F for Cl (half of it from InF₃ alone) and 0.33 eV (35%) for 4 reactions that form gaseous acetylacetonates. In the first two groups its values mostly lie above the enthalpies. On r²SCAN+rVV10's structures the four shares were 4, 8, 50 and 52% in HSE06-D3(BJ); 11, 10, 39 and 46% in rev-vdW-DF2; 43, 42, 41 and 53% in RPBE; 4, 5, 35 and 24% in ωB97M-V.", "Energies are electronic ones, extrapolated to no smearing, with no zero-point, thermal or entropy terms and no spin–orbit coupling. They hold for this slab and coverage, and the slab's size wasn't varied for this case.", "These are differences between minima. No barrier was calculated, nor any decomposition of the ligands, and each gas is the one written molecule, though some would condense or form larger ones."], "doubts": ["Its Cl are crowded, as close as about 3 Å, so taking one off also releases strain."], "values": [{"quantity": "energy to take up the last ligand from its acid", "definition": "[the surface with 2 NMe₂ on its Hf atom and 2 Cl fewer] + HNMe₂ → [the surface with 3 NMe₂ on its Hf atom and 3 Cl fewer] + HCl", "eV": {"r²SCAN+rVV10": 1.19, "HSE06-D3(BJ)": 1.18, "rev-vdW-DF2": 1.16}}, {"quantity": "energy for the atom to leave with its ligands", "definition": "[the surface with 3 NMe₂ on its Hf atom and 3 Cl fewer] → [the surface without its Hf atom and 4 Cl] + HfCl(NMe₂)₃", "eV": {"r²SCAN+rVV10": 2.2, "HSE06-D3(BJ)": 2.44, "rev-vdW-DF2": 1.71, "ωB97M-V": 2.58}}, {"quantity": "energy for the atom to leave as its plain halide", "definition": "[the starting surface] → [the surface without its Hf atom and 4 Cl] + HfCl₄", "eV": {"r²SCAN+rVV10": 2.27, "HSE06-D3(BJ)": 2.53, "rev-vdW-DF2": 1.85, "RPBE": 0.02, "ωB97M-V": 2.51}, "agreement": "The 4 methods with dispersion agree on the sign, and span 0.68 eV, or 30% of r²SCAN+rVV10's value."}, {"quantity": "energy of the whole removal from this site", "definition": "[the starting surface] + 3 HNMe₂ → [the surface without its Hf atom and 4 Cl] + HfCl(NMe₂)₃ + 3 HCl", "eV": {"r²SCAN+rVV10": 4.93, "HSE06-D3(BJ)": 5.21, "rev-vdW-DF2": 4.32, "RPBE": 2.96, "ωB97M-V": 5.15}, "agreement": "The 4 methods with dispersion agree on the sign, and span 0.89 eV, or 18% of r²SCAN+rVV10's value. RPBE, without dispersion, has the same sign as r²SCAN+rVV10."}], "notes": ["Around the vacancy, 1 of the surface's own O has changed site. That state's energy includes this, on which the methods can differ much."], "states": {"about": "All of these are r²SCAN+rVV10's, unless a key names another method. An atom's number is its place in the cell, and a bonded neighbour is any atom within about 1.3 times the sum of the covalent radii. A slab's gap and edges are those of the whole thin slab at its k-points, surface states and underside included, so they aren't the material's own. Where a molecule has no bound empty level, its LUMO is a state of its box. The dipole is the whole cell's, and is positive where its positive end is on top. Numbers differ from state to state. Positions are those of the reacting atom, its ligands and their bonded neighbours, or of the atoms around a vacancy, with the vacuum along +z.", "each": [{"state": "the starting surface", "formula": "Hf₃₆O₆₀Cl₂₄", "other_starts_relaxed_by_dft_lie_higher_by_eV": [0.72, 0.72, 0.75, 0.76], "bonded_neighbours_Å": {"Hf107": "O104 2.06, Cl109 2.29, Cl110 2.34, Cl120 2.50, Cl114 2.52, Cl116 2.86"}, "bonds_that_tie_it_to_the_surface_Å": {"Hf107": [2.06, 2.5, 2.52, 2.86]}, "bader_charges_e": {"Hf107": 2.5}, "gap_eV": {"r²SCAN+rVV10": 3.55, "HSE06-D3(BJ)": 4.51}, "band_edges_from_the_vacuum_eV": {"r²SCAN+rVV10": {"highest_filled": -7.9, "lowest_empty": -4.36}, "HSE06-D3(BJ)": {"highest_filled": -8.5, "lowest_empty": -4.0}}, "dipole_e_Å": -0.1, "positions_Å": "O104 6.71 9.08 15.71; Hf107 6.29 8.54 17.65; Cl109 7.94 8.76 19.23; Cl110 4.61 7.65 19.00; Cl114 7.03 6.25 16.92; Cl116 3.93 8.69 16.04; Cl120 5.54 10.93 17.63"}, {"state": "the surface with 2 NMe₂ on its Hf atom and 2 Cl fewer", "formula": "Hf₃₆C₄H₁₂N₂O₆₀Cl₂₂", "other_starts_relaxed_by_dft_lie_higher_by_eV": [0.59, 0.76, 0.83, 2.32, 2.32], "bonded_neighbours_Å": {"Hf107": "N119 1.99, N128 2.01, O104 2.17, Cl118 2.54, Cl112 2.56, Cl114 2.89"}, "bonds_that_tie_it_to_the_surface_Å": {"Hf107": [2.17, 2.54, 2.56, 2.89]}, "ligands'_bonds_to_metal_atoms_Å": ["NMe₂: N119–Hf107 1.99", "NMe₂: N128–Hf107 2.01"], "rise_from_its_starting_place_Å": 0.09, "bader_charges_e": {"Hf107": 2.45, "N119": -1.26, "N128": -1.25, "sum over the ligands": -0.99}, "gap_eV": {"r²SCAN+rVV10": 1.9, "HSE06-D3(BJ)": 2.84}, "dipole_e_Å": 0.57}, {"state": "the surface with 3 NMe₂ on its Hf atom and 3 Cl fewer", "formula": "Hf₃₆C₆H₁₈N₃O₆₀Cl₂₁", "other_starts_relaxed_by_dft_lie_higher_by_eV": [0.79, 0.79, 0.95, 2.51, 2.72, 3.33, 3.54], "bonded_neighbours_Å": {"Hf107": "N118 2.01, N127 2.05, N136 2.24, O104 2.15, Cl112 2.60, Cl114 2.74"}, "bonds_that_tie_it_to_the_surface_Å": {"Hf107": [2.15, 2.6, 2.74]}, "ligands'_bonds_to_metal_atoms_Å": ["NMe₂: N118–Hf107 2.01", "NMe₂: N127–Hf107 2.05", "NMe₂: N136–Hf101 2.36, N136–Hf107 2.24"], "rise_from_its_starting_place_Å": 0.06, "bader_charges_e": {"Hf107": 2.48, "N118": -1.27, "N127": -1.24, "N136": -1.29, "sum over the ligands": -1.66}, "gap_eV": {"r²SCAN+rVV10": 1.88, "HSE06-D3(BJ)": 2.82}, "band_edges_from_the_vacuum_eV": {"r²SCAN+rVV10": {"highest_filled": -5.13, "lowest_empty": -3.25}, "HSE06-D3(BJ)": {"highest_filled": -5.72, "lowest_empty": -2.9}}, "dipole_e_Å": 0.7, "positions_Å": "Hf101 5.31 10.70 15.13; O104 6.70 9.14 15.76; Hf107 6.04 8.51 17.71; Cl112 7.08 6.26 16.91; Cl114 3.93 8.54 15.95; N118 7.34 8.80 19.21; C119 8.74 8.43 19.25; C120 6.87 9.23 20.52; H121 9.37 9.28 19.54; H122 8.90 7.62 19.97; H123 9.09 8.08 18.28; H124 7.08 8.47 21.28; H125 7.39 10.15 20.82; H126 5.80 9.43 20.51; N127 4.59 7.55 18.80; C128 5.14 6.60 19.78; C129 3.15 7.43 18.85; H130 4.85 5.58 19.51; H131 4.75 6.81 20.78; H132 6.23 6.63 19.82; H133 2.77 7.73 19.83; H134 2.83 6.39 18.69; H135 2.65 8.04 18.10; N136 5.19 10.57 17.48; C137 6.09 11.59 18.06; C138 3.92 10.74 18.22; H139 6.24 11.42 19.13; H140 5.66 12.58 17.94; H141 7.07 11.56 17.58; H142 3.49 11.72 18.03; H143 4.10 10.66 19.30; H144 3.20 9.98 17.95"}, {"state": "HNMe₂", "formula": "C₂H₇N", "bonded_neighbours_Å": {"H1": "N2 1.01"}, "bader_charges_e": {"H1": 0.34, "N2": -1.03}}, {"state": "HCl", "formula": "HCl", "bonded_neighbours_Å": {"H1": "Cl2 1.28"}, "bader_charges_e": {"H1": 0.29, "Cl2": -0.29}}, {"state": "the surface without its Hf atom and 4 Cl", "formula": "Hf₃₅O₆₀Cl₂₀", "other_starts_relaxed_by_dft_lie_higher_by_eV": [0.0, 0.34, 0.34, 0.5], "bonded_neighbours_Å": {"Cl115": "Hf94 2.48, Hf101 2.60", "O104": "Hf88 1.93, Hf101 1.98", "Hf101": "O104 1.98, O98 1.98, O77 2.00, O93 2.15, O87 2.29, Cl115 2.60", "Hf94": "O99 2.06, O85 2.11, O82 2.12, O93 2.16, O73 2.22, Cl115 2.48, Cl111 2.68", "Cl108": "Hf59 2.53, Hf89 2.55", "Cl109": "Hf95 2.54, Hf100 2.62", "Hf89": "O105 2.04, O80 2.05, O85 2.20, O83 2.25, O71 2.34, Cl114 2.38, Cl108 2.55", "Hf88": "O104 1.93, O84 2.08, O92 2.14, O79 2.20, O72 2.24, O87 2.26, Cl113 2.69"}, "gap_eV": {"r²SCAN+rVV10": 3.48, "HSE06-D3(BJ)": 4.45}, "dipole_e_Å": 0.34, "positions_Å": "Hf88 2.24 9.04 14.48; Hf89 7.80 5.41 14.71; Hf94 8.46 9.37 14.71; Hf101 5.12 10.62 14.81; O104 3.85 9.27 15.52; Cl108 5.81 6.82 13.96; Cl109 3.71 5.14 16.27; Cl115 6.57 9.03 16.29"}, {"state": "HfCl(NMe₂)₃", "formula": "HfC₆H₁₈N₃Cl", "bonded_neighbours_Å": {"Hf1": "N21 2.01, N3 2.01, N12 2.01, Cl2 2.39"}, "bader_charges_e": {"Hf1": 2.37, "Cl2": -0.72, "N3": -1.27, "N12": -1.27, "N21": -1.27}, "homo_lumo_gap_eV": {"r²SCAN+rVV10": 5.01, "HSE06-D3(BJ)": 5.42}, "positions_Å": "Hf1 8.77 10.26 9.18; Cl2 7.16 10.97 7.57; N3 10.62 10.22 8.40; C4 11.86 10.88 8.74; C5 10.72 9.41 7.20; H6 11.73 11.48 9.65; H7 12.20 11.54 7.94; H8 12.66 10.15 8.93; H9 9.76 8.93 6.97; H10 11.47 8.61 7.32; H11 11.00 10.01 6.33; N12 8.36 8.41 9.86; C13 7.02 8.28 10.40; C14 9.09 7.17 9.86; H15 7.03 7.95 11.45; H16 6.41 7.57 9.83; H17 6.49 9.24 10.38; H18 9.20 6.77 10.88; H19 10.08 7.31 9.45; H20 8.58 6.40 9.27; N21 8.80 11.49 10.77; C22 8.59 11.30 12.18; C23 9.03 12.88 10.42; H24 8.42 10.24 12.40; H25 7.72 11.87 12.54; H26 9.45 11.63 12.77; H27 9.19 12.99 9.33; H28 8.18 13.52 10.68; H29 9.93 13.28 10.91"}, {"state": "HfCl₄", "formula": "HfCl₄", "bonded_neighbours_Å": {"Hf1": "Cl5 2.30, Cl4 2.30, Cl2 2.30, Cl3 2.30"}, "bader_charges_e": {"Hf1": 2.39, "Cl5": -0.6}}]}, "run_times": ["r²SCAN+rVV10 relaxation in our DFT code, with the learned potential PET-MAD choosing the steps, 31 runs (115 to 144 atoms): 49 to 331 s each on 16 vCPUs (AMD EPYC, AMD EPYC 9755, Intel Xeon).", "r²SCAN+rVV10 single point in our DFT code, with a search for lower electronic states, 31 runs (115 to 144 atoms): 109 to 491 s each on 16 vCPUs (AMD EPYC, AMD EPYC 9755, Intel Xeon).", "search for low forms with the learned potential PET-MAD and D3(BJ), 8 runs (115 to 144 atoms): 1,629 to 3,303 s each on 16 vCPUs (AMD EPYC, Intel Xeon).", "search for low forms with the learned potential PET-MAD and D3(BJ), 3 runs (115 to 120 atoms): 1,703 to 2,134 s each on 32 vCPUs (AMD EPYC, Intel Xeon).", "rev-vdW-DF2 single point in our DFT code, with a search for lower electronic states, 5 runs (115 to 144 atoms): 59 to 192 s each on 16 vCPUs (AMD EPYC, AMD EPYC 9755).", "RPBE single point in our DFT code, with a search for lower electronic states, 5 runs (115 to 144 atoms): 42 to 174 s each on 16 vCPUs (AMD EPYC, AMD EPYC 9755).", "HSE06-D3(BJ) single point in our DFT code, with a search for lower electronic states, 3 runs (120 to 144 atoms): 22 to 28 s each on one H100.", "ωB97M-V single point in our DFT code, with a search for lower electronic states, 3 runs (120 to 144 atoms): 60 to 77 s each on one H100.", "search for a molecule's low forms with the learned potential OrbMol-v2, 4 runs (2 to 29 atoms): 9 to 137 s each on 8 vCPUs (AMD EPYC, Intel Xeon).", "r²SCAN+rVV10 relaxation of a molecule in our DFT code, with the learned potential OrbMol-v2 choosing the steps, 4 runs (2 to 29 atoms): 13 to 107 s each on 16 vCPUs (AMD EPYC, Intel Xeon).", "r²SCAN+rVV10 single point of a molecule in our DFT code, with a search for lower electronic states, 3 runs (2 to 10 atoms): 37 to 41 s each on 8 vCPUs (AMD EPYC).", "rev-vdW-DF2 single point of a molecule in our DFT code, with a search for lower electronic states, 3 runs (2 to 10 atoms): 21 to 26 s each on 8 vCPUs (AMD EPYC).", "RPBE single point of a molecule in our DFT code, with a search for lower electronic states, 3 runs (2 to 10 atoms): 9 to 13 s each on 8 vCPUs (AMD EPYC).", "HSE06-D3(BJ) single point of a molecule in our DFT code, with a search for lower electronic states, 2 runs (2 to 10 atoms): 17 to 29 s each on 8 vCPUs (AMD EPYC).", "ωB97M-V single point of a molecule in our DFT code, with a search for lower electronic states, 2 runs (2 to 10 atoms): 60 to 83 s each on 8 vCPUs (AMD EPYC).", "HSE06-D3(BJ) single point in our DFT code, with a search for lower electronic states (115 atoms): 23 s on one H200.", "ωB97M-V single point in our DFT code, with a search for lower electronic states (115 atoms): 60 s on one H200.", "r²SCAN+rVV10 single point of a molecule in our DFT code, with a search for lower electronic states (29 atoms): 252 s on 16 vCPUs (Intel Xeon).", "rev-vdW-DF2 single point of a molecule in our DFT code, with a search for lower electronic states (29 atoms): 68 s on 16 vCPUs (Intel Xeon).", "RPBE single point of a molecule in our DFT code, with a search for lower electronic states (29 atoms): 29 s on 16 vCPUs (Intel Xeon).", "HSE06-D3(BJ) single point of a molecule in our DFT code, with a search for lower electronic states (29 atoms): 83 s on 16 vCPUs (AMD EPYC).", "a run of our DFT code that needed more memory (29 atoms): 118 s on 16 vCPUs (AMD EPYC).", "ωB97M-V single point of a molecule in our DFT code, with a search for lower electronic states (29 atoms): 931 s on 32 vCPUs (Intel Xeon).", "HSE06-D3(BJ) single point of a molecule in our DFT code, with a search for lower electronic states (5 atoms): 12 s on one H100.", "ωB97M-V single point of a molecule in our DFT code, with a search for lower electronic states (5 atoms): 16 s on one H200.", "HSE06-D3(BJ) single point in our DFT code, with a search for lower electronic states (115 atoms): 547 s on 16 vCPUs (AMD EPYC).", "ωB97M-V single point in our DFT code, with a search for lower electronic states (115 atoms): 2,744 s on 16 vCPUs (AMD EPYC)."]}